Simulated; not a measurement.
{"formula": "Ir3Si2", "space_group": "P-3m1", "property": "Mössbauer parameters", "of": {"nucleus": "193Ir"}, "method": {"name": "r²SCAN", "program": "dft", "known_error": "These runs use's own PAW data, which differ from the ground state's."}, "notes": ["Spin–orbit coupling is left out, which can move the gradients at and beside Ir. In our tests it moved some heavy elements' by next to nothing, and Bi's in Bi₂Se₃ by over half."], "structure": {"cell": {"a": 3.976, "c": 5.152}, "sites": [["Ir", "1a", 0, 0, 0], ["Ir", "2d", "1/3", "2/3", 0.3272], ["Si", "2d", "1/3", "2/3", 0.7952]], "relaxed_in": "r²SCAN", "starting_structure": "a calculated one from the Open Quantum Materials Database"}, "values": {"sites": {"Ir1": {"isomer_shift_mm_per_s": -0.63, "quadrupole_splitting_mm_per_s": -1.05, "Vzz_1e21_V_per_m2": -6.83, "asymmetry": 0, "Vzz_axis": "along c"}, "Ir2": {"isomer_shift_mm_per_s": -0.37, "quadrupole_splitting_mm_per_s": 0.37, "Vzz_1e21_V_per_m2": 2.39, "asymmetry": 0, "Vzz_axis": "along c (towards a neighbouring Si)"}}, "mean_isomer_shift_mm_per_s": -0.46}, "ground_state": {"method": "r²SCAN", "program": "dft", "energy_above_hull_meV_per_atom": 0, "magnetic_order": "none"}, "notes_on_the_results": {"notes": ["The parameters are for atoms at rest. Velocities are for the γ ray of 73 keV. The splitting has the sign of eQVzz, for the ground level's tabulated quadrupole moment Q of +751 mb (Stone, IAEA, INDC(NDS)-0833, 2021). A site's number counts its element's sites in the structure's order.", "By Löwdin's projections in the DFT code, Ir1's d orbitals hold 8.13 electrons, and dxy + dx²−y² − (dxz + dyz)/2 − dz² is −0.14, with z along the axis of Vzz; Ir2's d orbitals hold 8.10 electrons, and dxy + dx²−y² − (dxz + dyz)/2 − dz² is +0.06, with z along the axis of Vzz. These counts move charge from anions to cations, so they compare only between sites with like neighbours, and to about 0.03 electron. A positive imbalance makes Vzz more positive, but uneven p orbitals, which aren't counted, often outweigh it.", "The isomer shift is against Ir metal, from the density at the nucleus by a straight line that is fitted to the measured shifts of 7 sites. So few sites make the known error itself unsure, and five of them are complex ions, which we calculated in salts of our own choice."]}, "run_times": {"this_property": ["r²SCAN single point with electric field gradients (5 atoms, 6,174 k-points): 55 s on 4 vCPUs (Intel Xeon).", "r²SCAN single point with electric field gradients on a coarser k-mesh as a check (5 atoms, 3,328 k-points): 10 s on 4 vCPUs (Intel Xeon).", "r²SCAN single point (5 atoms, 1,470 k-points): 13 s on 4 vCPUs (Intel Xeon).", "Together these used 5.2 vCPU-minutes."]}}